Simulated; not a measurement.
{"material": "amorphous Y₀.₉Ta₀.₁O₁.₆ on monolayer MoSe₂", "family": "amorphous insulators on monolayer channels", "design": {"channel": "MoSe2", "host": "Y", "guest": "Ta", "share": 0.1, "nitrogen": 0}, "what": "one periodic stack of amorphous Y₀.₉Ta₀.₁O₁.₆ and monolayer MoSe₂, with two interfaces", "formula": "Mo12Ta4Y40H8O74Se24", "method": "A stack is periodic, with one perfect trigonal prismatic sheet of 12 formula units between the two faces of a film of the insulator. The film was melted and quenched alone by the learned potential PET-MAD, with every mass set to 25 u, and four hydrogens on each face, which extra anions balance (two H₂O in an oxide). Restraints kept it within 21 Å, the anions apart, and each hydrogen on an anion near its face. That potential, with D3's dispersion, laid the sheet on the film and set the stack's height. Then r²SCAN+rVV10 relaxed its atoms for up to about eight steps at Γ, and r²SCAN at one other k-point lined up the sheet and the film's middle by the potentials at their atoms. The insulator's edges are medians over 6 cells of the glass alone, which PET-MAD quenched and r²SCAN relaxed. They are from PBE0 with 1/ε∞ of exact exchange, in one snapshot of PET-MAD's zero-point and 300 K vibrations. The sheet is cut from the 2H crystal, as r²SCAN+rVV10 relaxes that. Its edges are the free sheet's in HSE06, each moved as spin–orbit coupling moves r²SCAN's. The code is our DFT code, but for the crystal, the spin–orbit shifts and the glass's ε∞, which are VASP's.", "check_against_measurements": {"summary": "This method failed its check, against 20 barriers for holes by photoemission on MoS₂ and WS₂ of one or more layers. A change of insulator was 1.31 eV off (root mean square), where 0.5 was allowed and predicting no change gives 1.28. The values were 1.0 eV off, and the worst, one each of TiO₂ and ZnO, 2.5 eV. Three changes of channel on silica were 0.95 eV off, against 0.57. Six conduction edges by internal photoemission were from 0.4 eV too low to 1.4 eV too high. These figures are from before hydrogen was tethered to the anions in the melt. The channel's gap, which the barrier for electrons subtracts, is unchecked, as are the density, the permittivity and the bonds.", "properties": {}}, "caveats": ["The barriers rest on the dipoles of the film's faces, which the potential and the assumed amount of hydrogen set, and the standard errors leave that out. The potential feels no long-range field, and nothing keeps a film unpolarised. So a stack's barriers are for the film's middle, between faces whose own can differ by 2 eV. An insulator that is grown on a sheet may meet it quite differently, and its screening of the sheet's gap isn't included.", "A stack has a gap if r²SCAN gives it over 0.3 eV at its one k-point. The others are averaged in, and the mean is unsound if they are the majority.", "By our own rule, a cell is partly crystallised if its cations' strongest Bragg peak is over half a perfect crystal's. Glassy ones have 0.15 to 0.4 of it, and some lie between.", "The hybrid's gaps of these glasses can miss those of real films by about 2 eV either way. Silica's is 9.9 eV against a measured 8.9 (Afanas'ev and Stesmans, 2000).", "The quick quench leaves defects in some films, such as molecules of water, or silicon with under four anions."], "this_stack": {"electron_barrier_ev": 2.753, "hole_barrier_ev": 1.18, "r2scan_gap_at_one_k_point_ev": 1.423}, "mean_of_all_stacks": {"electron_barrier_ev": 2.909, "hole_barrier_ev": 1.024, "percent_with_a_gap": 100.0}, "partly_crystallised": false, "strongest_bragg_peak_of_the_cations": 0.305, "closest_pair_across_without_hydrogen": {"atoms": "Se–O", "angstrom": 2.95}, "hydrogens_on_no_anion": 0, "oxygens_with_two_or_more_hydrogens": 0, "quench_ps": 14.4, "structure_from_learned_potential": {"lattice_angstrom": [[11.46, 0.0, 0.0], [-5.73, 9.924, 0.0], [0.0, 0.0, 24.202]], "sites_fractional": [["Mo", 0.1673, 0.6728, 0.064], ["Se", 0.8351, 0.34, 0.9975], ["Se", 0.8343, 0.339, 0.1335], ["Mo", 0.3354, 0.007, 0.0646], ["Se", 0.0004, 0.6724, 0.9958], ["Se", 0.0025, 0.6733, 0.1335], ["Mo", 0.1692, 0.1739, 0.0655], ["Se", 0.8355, 0.8385, 0.9958], ["Se", 0.835, 0.8391, 0.1319], ["Mo", 0.3319, 0.5036, 0.0631], ["Se", 0.0042, 0.1747, 0.9968], ["Se", 0.0005, 0.1722, 0.1334], ["Mo", 0.5001, 0.8385, 0.0631], ["Se", 0.166, 0.5055, 0.9953], ["Se", 0.1679, 0.5068, 0.1326], ["Mo", 0.5016, 0.3397, 0.065], ["Se", 0.1686, 0.0081, 0.9975], ["Se", 0.1685, 0.0059, 0.1331], ["Mo", 0.6681, 0.6718, 0.0643], ["Se", 0.3356, 0.3381, 0.9958], ["Se", 0.3355, 0.3416, 0.1334], ["Mo", 0.8357, 0.006, 0.064], ["Se", 0.5019, 0.6711, 0.9955], ["Se", 0.4969, 0.6701, 0.13], ["Mo", 0.6678, 0.1727, 0.0647], ["Se", 0.3341, 0.8403, 0.9954], ["Se", 0.3347, 0.8391, 0.1322], ["Mo", 0.8352, 0.5068, 0.0653], ["Se", 0.5023, 0.1742, 0.9963], ["Se", 0.5019, 0.1729, 0.1332], ["Mo", 0.0023, 0.8393, 0.0647], ["Se", 0.6684, 0.5053, 0.9965], ["Se", 0.6681, 0.5071, 0.1335], ["Mo", 0.0016, 0.3397, 0.065], ["Se", 0.6678, 0.0065, 0.9953], ["Se", 0.6672, 0.004, 0.132], ["O", 0.1881, 0.8859, 0.7393], ["O", 0.1883, 0.356, 0.5724], ["O", 0.0861, 0.0826, 0.5501], ["O", 0.2381, 0.6277, 0.5353], ["O", 0.8099, 0.5372, 0.2704], ["Y", 0.4431, 0.7904, 0.4943], ["Y", 0.3474, 0.967, 0.3559], ["O", 0.4219, 0.7744, 0.7803], ["O", 0.7752, 0.8117, 0.6829], ["O", 0.0007, 0.9014, 0.266], ["O", 0.0811, 0.7481, 0.4842], ["O", 0.6632, 0.3413, 0.6685], ["O", 0.9521, 0.8971, 0.4507], ["Y", 0.2242, 0.0601, 0.6955], ["O", 0.8851, 0.5853, 0.7992], ["Y", 0.5297, 0.5811, 0.4], ["O", 0.9187, 0.4511, 0.6116], ["Y", 0.2932, 0.2466, 0.3789], ["Y", 0.3173, 0.5809, 0.6129], ["Y", 0.5968, 0.8751, 0.8403], ["O", 0.0093, 0.152, 0.7841], ["O", 0.7863, 0.8539, 0.5669], ["O", 0.2312, 0.5525, 0.2798], ["O", 0.4163, 0.87, 0.4136], ["O", 0.1716, 0.6817, 0.8719], ["Y", 0.0459, 0.0407, 0.8494], ["O", 0.1233, 0.4216, 0.8276], ["O", 0.5875, 0.5149, 0.7465], ["Y", 0.6503, 0.9311, 0.3775], ["O", 0.2186, 0.0268, 0.4007], ["O", 0.5093, 0.3642, 0.3996], ["Y", 0.8651, 0.3108, 0.4096], ["O", 0.643, 0.837, 0.4602], ["Ta", 0.2735, 0.2541, 0.5445], ["O", 0.6419, 0.4644, 0.8615], ["O", 0.0635, 0.3496, 0.6863], ["Y", 0.9338, 0.851, 0.6193], ["O", 0.64, 0.5537, 0.6298], ["Y", 0.1476, 0.9597, 0.4868], ["O", 0.9313, 0.7358, 0.3546], ["O", 0.5985, 0.5502, 0.3155], ["Y", 0.8479, 0.9925, 0.4904], ["O", 0.8374, 0.1025, 0.4179], ["O", 0.172, 0.8911, 0.5932], ["O", 0.5145, 0.9641, 0.5594], ["O", 0.5838, 0.2709, 0.7882], ["O", 0.3241, 0.2474, 0.7403], ["O", 0.1044, 0.1723, 0.3341], ["O", 0.6824, 0.7964, 0.7874], ["Y", 0.6507, 0.1694, 0.7218], ["O", 0.3313, 0.4419, 0.3477], ["Y", 0.1002, 0.3558, 0.3159], ["Y", 0.0856, 0.7702, 0.8106], ["O", 0.4944, 0.7225, 0.3406], ["Y", 0.7952, 0.687, 0.7502], ["O", 0.1031, 0.46, 0.3948], ["Y", 0.6476, 0.3932, 0.3273], ["O", 0.8949, 0.6274, 0.6814], ["Ta", 0.7748, 0.4989, 0.6228], ["O", 0.3668, 0.5158, 0.795], ["O", 0.4081, 0.697, 0.8805], ["O", 0.6737, 0.5773, 0.4648], ["Y", 0.6438, 0.9111, 0.6104], ["Y", 0.0029, 0.1953, 0.6203], ["Y", 0.5107, 0.6617, 0.7301], ["O", 0.8523, 0.0406, 0.8797], ["O", 0.1663, 0.6383, 0.766], ["O", 0.8347, 0.1154, 0.5619], ["Y", 0.1751, 0.446, 0.4805], ["Y", 0.4354, 0.5811, 0.2745], ["Y", 0.1907, 0.3396, 0.7503], ["O", 0.7052, 0.0609, 0.7897], ["O", 0.3612, 0.4804, 0.6811], ["O", 0.5039, 0.7037, 0.5656], ["Ta", 0.7465, 0.4075, 0.8234], ["O", 0.3579, 0.1438, 0.5143], ["Y", 0.8881, 0.6683, 0.4389], ["Y", 0.9824, 0.5815, 0.3182], ["O", 0.9594, 0.8742, 0.7931], ["Y", 0.0056, 0.5024, 0.7035], ["O", 0.2321, 0.2768, 0.4686], ["Y", 0.6411, 0.6351, 0.5462], ["O", 0.4475, 0.4121, 0.5425], ["O", 0.3255, 0.1993, 0.6201], ["O", 0.8041, 0.3319, 0.8755], ["O", 0.8416, 0.3421, 0.7622], ["O", 0.965, 0.3899, 0.4932], ["O", 0.1839, 0.6523, 0.6492], ["Y", 0.7911, 0.7207, 0.2809], ["Y", 0.2898, 0.6558, 0.369], ["Y", 0.7949, 0.2787, 0.5422], ["O", 0.6834, 0.2422, 0.4662], ["O", 0.165, 0.942, 0.8702], ["Y", 0.8375, 0.9897, 0.7357], ["Y", 0.9016, 0.2444, 0.8277], ["Y", 0.9926, 0.9591, 0.3578], ["O", 0.3713, 0.5994, 0.4457], ["O", 0.4185, 0.1948, 0.3099], ["Y", 0.39, 0.0417, 0.5895], ["O", 0.4724, 0.7746, 0.667], ["O", 0.8725, 0.6592, 0.5702], ["Ta", 0.2758, 0.6114, 0.826], ["Y", 0.5639, 0.3352, 0.481], ["Y", 0.4782, 0.377, 0.6717], ["O", 0.7623, 0.0786, 0.6738], ["O", 0.6854, 0.3908, 0.5574], ["O", 0.7805, 0.8675, 0.34], ["O", 0.0287, 0.0483, 0.6714], ["O", 0.4318, 0.0392, 0.6796], ["O", 0.2001, 0.7675, 0.333], ["O", 0.8213, 0.4779, 0.3882], ["Y", 0.4594, 0.3718, 0.8131], ["Y", 0.3186, 0.8129, 0.7072], ["O", 0.5797, 0.0648, 0.3327], ["O", 0.6302, 0.7353, 0.2325], ["Y", 0.0826, 0.6671, 0.5671], ["O", 0.2453, 0.2493, 0.8536], ["O", 0.9098, 0.3515, 0.3169], ["H", 0.028, 0.9702, 0.2383], ["H", 0.6445, 0.8231, 0.2233], ["H", 0.3824, 0.179, 0.273], ["H", 0.6195, 0.1022, 0.2975], ["H", 0.2113, 0.7155, 0.9076], ["H", 0.2248, 0.3142, 0.87], ["H", 0.2344, 0.9688, 0.8975], ["H", 0.8458, 0.0437, 0.9195]]}, "structure_after_r2scan": {"lattice_angstrom": [[11.46, 0.0, 0.0], [-5.73, 9.924, 0.0], [0.0, 0.0, 24.202]], "sites_fractional": [["Mo", 0.144, 0.7287, 0.0715], ["Se", 0.8111, 0.3967, 0.0028], ["Se", 0.8099, 0.3954, 0.1412], ["Mo", 0.3108, 0.0626, 0.071], ["Se", 0.9771, 0.7278, 0.0027], ["Se", 0.9774, 0.7288, 0.1403], ["Mo", 0.1446, 0.2295, 0.0718], ["Se", 0.809, 0.8932, 0.0035], ["Se", 0.8118, 0.8961, 0.1398], ["Mo", 0.3096, 0.5626, 0.0717], ["Se", 0.9786, 0.2323, 0.004], ["Se", 0.9776, 0.2295, 0.1408], ["Mo", 0.4776, 0.896, 0.0715], ["Se", 0.1432, 0.5614, 0.0031], ["Se", 0.1437, 0.5633, 0.1411], ["Mo", 0.4776, 0.3954, 0.0713], ["Se", 0.1437, 0.0633, 0.0024], ["Se", 0.1444, 0.0621, 0.14], ["Mo", 0.6432, 0.7282, 0.0723], ["Se", 0.3108, 0.3964, 0.0029], ["Se", 0.3118, 0.3965, 0.1407], ["Mo", 0.8114, 0.0627, 0.0715], ["Se", 0.4776, 0.7286, 0.0034], ["Se", 0.4757, 0.7293, 0.14], ["Mo", 0.6451, 0.2296, 0.0713], ["Se", 0.3111, 0.8952, 0.0027], ["Se", 0.3108, 0.8962, 0.1401], ["Mo", 0.8107, 0.5615, 0.0718], ["Se", 0.4784, 0.2296, 0.0024], ["Se", 0.4776, 0.2285, 0.1399], ["Mo", 0.9782, 0.8957, 0.0712], ["Se", 0.6442, 0.5623, 0.0029], ["Se", 0.6438, 0.5611, 0.1402], ["Mo", 0.9766, 0.397, 0.0723], ["Se", 0.645, 0.0623, 0.0024], ["Se", 0.6447, 0.0626, 0.1401], ["O", 0.1928, 0.8746, 0.7353], ["O", 0.1978, 0.3441, 0.5679], ["O", 0.0953, 0.0784, 0.5408], ["O", 0.2414, 0.6124, 0.5313], ["O", 0.82, 0.5203, 0.2689], ["Y", 0.4466, 0.7751, 0.4931], ["Y", 0.3561, 0.9516, 0.3543], ["O", 0.4256, 0.7645, 0.7773], ["O", 0.7514, 0.7759, 0.6922], ["O", 0.9996, 0.8915, 0.2645], ["O", 0.0867, 0.7281, 0.4792], ["O", 0.6685, 0.3304, 0.6734], ["O", 0.9571, 0.8756, 0.4506], ["Y", 0.2286, 0.0442, 0.6875], ["O", 0.9084, 0.5647, 0.7887], ["Y", 0.5341, 0.5598, 0.397], ["O", 0.9191, 0.4309, 0.6077], ["Y", 0.3006, 0.2272, 0.3758], ["Y", 0.315, 0.5645, 0.6096], ["Y", 0.5833, 0.8529, 0.8389], ["O", 0.0189, 0.1361, 0.7799], ["O", 0.7875, 0.8342, 0.5708], ["O", 0.2406, 0.5343, 0.2756], ["O", 0.4268, 0.8539, 0.4108], ["O", 0.1679, 0.6592, 0.8677], ["Y", 0.0745, 0.0358, 0.8441], ["O", 0.1304, 0.4048, 0.8239], ["O", 0.582, 0.495, 0.7378], ["Y", 0.657, 0.9113, 0.3798], ["O", 0.2238, 0.008, 0.3989], ["O", 0.5161, 0.3437, 0.3963], ["Y", 0.8705, 0.2898, 0.4068], ["O", 0.6503, 0.8145, 0.4628], ["Ta", 0.283, 0.2442, 0.537], ["O", 0.6788, 0.4896, 0.8406], ["O", 0.0655, 0.3292, 0.6815], ["Y", 0.8973, 0.7918, 0.6314], ["O", 0.6495, 0.5432, 0.6219], ["Y", 0.1558, 0.9406, 0.4874], ["O", 0.9412, 0.7198, 0.3524], ["O", 0.6048, 0.5287, 0.3127], ["Y", 0.8591, 0.9738, 0.4923], ["O", 0.8446, 0.0813, 0.4196], ["O", 0.2034, 0.8827, 0.5803], ["O", 0.5318, 0.9587, 0.5548], ["O", 0.5929, 0.2506, 0.7925], ["O", 0.3285, 0.2317, 0.7339], ["O", 0.111, 0.1537, 0.3312], ["O", 0.6781, 0.7729, 0.794], ["Y", 0.6502, 0.1499, 0.7213], ["O", 0.3386, 0.4243, 0.3446], ["Y", 0.1093, 0.3391, 0.3135], ["Y", 0.0948, 0.7571, 0.8062], ["O", 0.5037, 0.705, 0.3376], ["Y", 0.7827, 0.6562, 0.7647], ["O", 0.1098, 0.4509, 0.3902], ["Y", 0.6552, 0.3726, 0.325], ["O", 0.8889, 0.6084, 0.6778], ["Ta", 0.7732, 0.4712, 0.6191], ["O", 0.3738, 0.5049, 0.7906], ["O", 0.4036, 0.6783, 0.8788], ["O", 0.679, 0.5555, 0.4616], ["Y", 0.6452, 0.8962, 0.6092], ["Y", 0.0197, 0.1716, 0.6154], ["Y", 0.5198, 0.6518, 0.7248], ["O", 0.9237, 0.0702, 0.8872], ["O", 0.1738, 0.6219, 0.7609], ["O", 0.8427, 0.0963, 0.5643], ["Y", 0.181, 0.4337, 0.4766], ["Y", 0.4441, 0.5624, 0.2722], ["Y", 0.1985, 0.3282, 0.7448], ["O", 0.7186, 0.0452, 0.7959], ["O", 0.3631, 0.4673, 0.6772], ["O", 0.5033, 0.6896, 0.5641], ["Ta", 0.7669, 0.3916, 0.8181], ["O", 0.3671, 0.135, 0.508], ["Y", 0.8946, 0.6511, 0.437], ["Y", 0.9918, 0.5624, 0.3181], ["O", 0.9611, 0.8514, 0.7961], ["Y", 0.0057, 0.4858, 0.7], ["O", 0.2461, 0.2744, 0.4618], ["Y", 0.6415, 0.6265, 0.5395], ["O", 0.458, 0.4022, 0.5385], ["O", 0.3245, 0.1854, 0.6141], ["O", 0.8225, 0.3283, 0.8757], ["O", 0.8463, 0.3193, 0.7615], ["O", 0.9691, 0.365, 0.4895], ["O", 0.1803, 0.6355, 0.6459], ["Y", 0.7997, 0.7021, 0.2818], ["Y", 0.3004, 0.6423, 0.3657], ["Y", 0.7994, 0.2531, 0.5397], ["O", 0.6927, 0.2286, 0.4629], ["O", 0.1831, 0.9291, 0.8686], ["Y", 0.8354, 0.9685, 0.7387], ["Y", 0.9155, 0.2269, 0.8296], ["Y", 0.9986, 0.9421, 0.3587], ["O", 0.3801, 0.5864, 0.4424], ["O", 0.4252, 0.1732, 0.3069], ["Y", 0.4143, 0.0449, 0.5836], ["O", 0.4692, 0.7575, 0.6632], ["O", 0.872, 0.6298, 0.5648], ["Ta", 0.2781, 0.5937, 0.8214], ["Y", 0.5749, 0.3222, 0.4785], ["Y", 0.4795, 0.367, 0.6629], ["O", 0.7469, 0.0465, 0.6786], ["O", 0.6627, 0.3321, 0.5637], ["O", 0.784, 0.8448, 0.3416], ["O", 0.0197, 0.0081, 0.6674], ["O", 0.4367, 0.0273, 0.6753], ["O", 0.2106, 0.7535, 0.3298], ["O", 0.8275, 0.4593, 0.3855], ["Y", 0.4735, 0.3591, 0.8053], ["Y", 0.3208, 0.7987, 0.7018], ["O", 0.5952, 0.0524, 0.3343], ["O", 0.6408, 0.7281, 0.2335], ["Y", 0.0878, 0.6551, 0.563], ["O", 0.2662, 0.2455, 0.8499], ["O", 0.9165, 0.3313, 0.3143], ["H", 0.0256, 0.9734, 0.2445], ["H", 0.6562, 0.814, 0.247], ["H", 0.3869, 0.1565, 0.2703], ["H", 0.6423, 0.0925, 0.3004], ["H", 0.2079, 0.6917, 0.9034], ["H", 0.2384, 0.3088, 0.8618], ["H", 0.252, 0.9493, 0.8957], ["H", 0.902, 0.0585, 0.9258]]}, "definitions": "The barrier for holes is the channel's valence edge less the insulator's, and that for electrons is the insulator's conduction edge less the channel's. By our own rule, the glass's valence edge passes over one filled level for every 20 anions, which in oxides usually puts it 0.2 to 0.7 eV under the highest, and with nitrogen can put it further. Its conduction edge passes over up to as many empty levels that are spread over fewer than ten atoms.", "run_times": ["r²SCAN and HSE06 on the channel in our DFT code, 2 runs (3 to 12 atoms): 10 to 58 s each on 16 vCPUs (AMD EPYC).", "melt, quench and vibrations of the glass with PET-MAD, 6 runs (99 atoms): 1,136 to 1,350 s each on 4 vCPUs (AMD EPYC, Intel Xeon).", "r²SCAN relaxation of the glass in our DFT code, 6 runs (99 atoms): 85 to 481 s each on 16 vCPUs (AMD EPYC, Intel Xeon).", "levels of the glass in our DFT code, once with HSE06 and twice with dielectric-dependent PBE0, 6 runs (99 atoms): 173 to 335 s each on 16 vCPUs (AMD EPYC).", "melt and quench of the film with PET-MAD, 16 runs (126 atoms): 772 to 1,404 s each on 4 vCPUs (AMD EPYC, Intel Xeon).", "relaxation of the sheet on the film with PET-MAD and D3, 16 runs (162 atoms): 324 to 1,175 s each on 4 vCPUs (AMD EPYC, Intel Xeon).", "r²SCAN+rVV10 relaxation of the stack in our DFT code, 16 runs (162 atoms): 83 to 150 s each on 16 vCPUs (AMD EPYC)."]}